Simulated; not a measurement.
{"formula": "Pd3PtAl4", "space_group": "R3", "property": "plasma frequency and Fermi velocity", "method": {"name": "r²SCAN", "program": "The DFT code and BoltzTraP2 26.3.1", "known_error": "In our tests on 28 metals, its plasma frequencies missed the measured ones by 13% in the median and were mostly too high, most of all in the magnets Fe and FeSn, at 1.7 and 2.6 times the measured."}, "notes": ["BoltzTraP2 interpolated the bands from 342 irreducible k-points. The sums over the Fermi surface are at 300 K, without spin–orbit coupling. The plasma frequency is Drude's, unscreened. All electrons are taken to have one mean free path λ, which isn't calculated. Correlations that make electrons heavier are left out."], "structure": {"cell": {"a": 6.9, "c": 8.388}, "sites": [["Pd", "9b", 0.0318, 0.7679, 0], ["Pt", "3a", 0, 0, 0.5314], ["Al", "3a", 0, 0, 0.2271], ["Al", "9b", 0.1044, 0.3964, 0.4335]], "relaxed_in": "r²SCAN", "starting_structure": "a calculated one from the Open Quantum Materials Database"}, "values": {"plasma_frequency_eV": 3.6, "rms_fermi_velocity_1e5_m_per_s": 5.64, "resistivity_times_mean_free_path_1e-16_ohm_m2": 22.7, "lowest_plasma_frequency_eV": 3.5, "highest_plasma_frequency_eV": 3.81, "resistivity_times_mean_free_path_along_best_axis_1e-16_ohm_m2": 20.8, "resistivity_times_mean_free_path_along_worst_axis_1e-16_ohm_m2": 23.8}, "ground_state": {"method": "r²SCAN", "program": "dft", "energy_above_hull_meV_per_atom": 0, "magnetic_order": "none"}, "notes_on_the_results": {"notes": ["The plasma frequency is 3.50 eV in the ab plane and 3.81 along c, with a root mean square of 3.60. On their own k-mesh, these sums have 0.22 states per eV and atom at the Fermi level.", "The resistivity times λ is 23.8 × 10⁻¹⁶ Ω m² in the ab plane and 20.8 along c, with a harmonic mean of 22.7."]}, "run_times": {"this_property": ["r²SCAN single point with band energies (8 atoms, 432 k-points, bands at 120 k-points): 26 s on 4 vCPUs (AMD EPYC).", "r²SCAN single point with band energies, 2 runs (8 atoms, 432 k-points): 15 s (bands at 342 k-points) and 19 s (bands at 320 k-points) on 16 vCPUs (AMD EPYC).", "BoltzTraP2, band interpolation and Boltzmann transport, 2 runs (8 atoms, 4 bands): 4 s (342 irreducible k-points) and 8 s (120 irreducible k-points) on 4 vCPUs (Intel Xeon).", "Together these used 12 vCPU-minutes."]}}